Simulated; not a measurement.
{"formula": "V2IrC", "space_group": "P6_3/mmc", "property": "optical response and colour of a metal", "method": {"name": "r²SCAN", "program": "dft", "known_error": "In our tests on 21 metals, its reflectance near 633 nm missed the measured one by 4 percentage points in the median, but by 19 to 28 in copper, TiN and AuAl₂, and in an earlier test by 38 in VN."}, "notes": ["The spectrum is that of independent particles, without local fields or spin–orbit coupling. The free electrons' damping isn't calculated, but taken as 0.1 eV. The transitions between bands are smeared by 0.1 eV, and their lifetimes, which would smooth peaks and dips, are left out.", "A reflectance is a flat surface's at normal incidence, and the colour is that of its mirror reflection in daylight. They and ε are means over polarisations. The film is free-standing and has that mean ε, and the sunlight is AM1.5G. The sphere is far smaller than the wavelength, and a value for a range is a mean over photon energy.", "The lowest plasmon is taken as the first energy at which ε₁ rises through zero with an ε₂ under 2, or under 5 if that zero is sharp. The strongest peak of energy loss can lie far higher. Over 8 eV ε₁ often grazes zero, so the plasmon can be many eV wide, and another zero could have counted. Its energy hasn't been tested against measurement."], "structure": {"cell": {"a": 2.842, "c": 13.015}, "sites": [["V", "4f", "1/3", "2/3", 0.5873], ["Ir", "2c", "1/3", "2/3", 0.25], ["C", "2a", 0, 0, 0]], "relaxed_in": "r²SCAN", "starting_structure": "a calculated one, made by putting other elements into a structure from the Materials Project or the Crystallography Open Database and relaxing it with the learned potential PET-OMat"}, "values": {"unscreened_plasma_energy_of_free_electrons_eV": 4.81, "least_unscreened_plasma_energy_over_polarisations_eV": 3.93, "polarisation_of_plasmon_and_onset": "across c", "lowest_plasmon_eV": 12.38, "interband_onset_eV": null, "reflectance_percent": {"450 nm": 62, "550 nm": 68, "633 nm": 69, "650 nm": 68}, "permittivity_at_633_nm": {"ε1": -6.0, "ε2": 49}, "interband_ε2": {"0.5 eV": 65, "0.75 eV": 45, "1 eV": 47, "1.25 eV": 49, "1.5 eV": 40, "2 eV": 47, "3 eV": 17, "5 eV": 13}, "plasmonic_quality_−ε1/ε2_at_633_nm": 0.12, "colour_CIELAB": {"L*": 86, "a*": -2, "b*": 5, "C*": 6}, "sunlight_absorbed_by_an_opaque_piece_percent": 34, "daylight_through_a_10_nm_film_percent": 11, "width_of_hyperbolic_range_eV": 0.0, "absorption_of_a_small_sphere_in_water_um2_per_um3": {"400 to 700 nm": 10, "700 to 1350 nm": 2.9}, "mean_interband_ε2_from_800_to_2500_nm": 48}, "ground_state": {"method": "r²SCAN", "program": "dft", "energy_above_hull_meV_per_atom": 10, "magnetic_order": "none"}, "notes_on_the_results": {"notes": ["The free electrons' plasma energy is 4.81 eV (5.2 across c and 3.9 along c). The plasmon is given for light polarised across c, where the crystal conducts best. That polarisation's ε₁ first rises through zero at 0.81 eV, but with an ε₂ of 47 that is too damped to count as a plasmon. The lowest zero that is sharp, or has little loss, is the plasmon at 12.38 eV.", "For light polarised across c, the ε₂ of the transitions between bands is already over 1 at 0.3 eV, the lowest energy that is looked at, so no onset is given. A clear window, in which it stays under 1 just above the plasmon, is looked for only where the plasmon lies under 5 eV.", "At 633 nm, by axis, ε is −9.6 + 49i across c and 1.4 + 48i along c. Depending on the polarisation, it reflects 70% across c and 66% along c, a contrast of 4 points.", "The absorption of a small sphere of it in water has no strong, clear peak between 0.5 and 5 eV, but rises to 45 μm² per μm³ by 5 eV. The sphere's plasmon needs ε₁ near −3.5 and a small ε₂.", "From 4.08 eV to 5.01 eV, ε₁ is negative for one polarisation and positive for another, and that is the widest of several such stretches. But to count as hyperbolic it has to be larger in size than ε₂ in both, and no such range is 0.05 eV wide. Within that stretch it comes nearest at 4.68 eV, where ε is −3.8 + 9.0i across c and 2.3 + 14i along c."]}, "run_times": {"this_property": ["r²SCAN single point with independent-particle optics (8 atoms, 900 k-points, 113 bands, k·p interpolation between the k-points): 67 s on 4 vCPUs (AMD EPYC)."]}}